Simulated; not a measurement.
{"formula": "MnB", "space_group": "Cmcm", "property": "electric field gradients and quadrupole couplings", "method": {"name": "r²SCAN", "program": "dft", "known_error": "In our tests on 74 crystals, none a known magnet or with a U, 83 quadrupole couplings lay typically 10% from the measured ones, but small ones can be far off, and in four salts with nearly degenerate d orbitals Fe's Mössbauer splittings were mostly 1.6 to 3 times too large."}, "notes": ["The gradients are for atoms at rest. Vzz is the tensor's principal value of largest size. A coupling is the size of eQVzz/h, for the isotope's tabulated quadrupole moment Q (Stone, IAEA, INDC(NDS)-0833, 2021).", "The gradients are those of the magnetic state, whose order, uneven filling of the orbitals or slight distortion can give a site a gradient or an asymmetry that the structure's symmetry forbids. Where it makes a site's atoms differ, the largest is given. An NQR line leaves out the hyperfine field of that order, which would split it.", "The remaining notes are on the crystal's structure and ground state.", "r²SCAN can give a metal moments that are too large, or that the real one lacks, and can choose the wrong order."], "caution": "Some of these results are doubtful; see the notes after them.", "values": {"sites": {"Mn": {"Vzz_1e21_V_per_m2": 1.37, "asymmetry": 0.99, "isotope": "55Mn", "quadrupole_coupling_size_MHz": 10.9, "highest_NQR_line_MHz": 2.9}, "B": {"Vzz_1e21_V_per_m2": 0.09, "asymmetry": 0.57, "Vzz_axis": "along c", "isotope": "11B", "quadrupole_coupling_size_MHz": 0.086, "highest_NQR_line_MHz": 0.045}}}, "structure": {"cell": {"a": 2.972, "b": 7.625, "c": 2.945}, "sites": [["Mn", "4c", 0, 0.1441, 0.25], ["B", "4c", 0, 0.4316, 0.25]], "relaxed_in": "r²SCAN", "starting_structure": "a calculated one from the Materials Cloud three-dimensional crystals database, as copied in the data set Massive Atomic Diversity"}, "ground_state": {"method": "r²SCAN", "program": "dft", "energy_above_hull_meV_per_atom": 11, "magnetic_order": "ferromagnetic"}, "notes_on_the_results": {"notes": ["By Löwdin's projections, B's p orbital along the axis of Vzz holds 0.87 electrons, and the two across it 0.95 each on average. These counts move charge from anions to cations, so they compare only between sites with like neighbours, and to about 0.03 electron. So small an imbalance says little about the gradient.", "At Mn, a coarser mesh of k-points may change the gradient by up to a quarter, or by 0.04 × 10²¹ V/m² where it is small.", "Where the asymmetry is near 1, Vzz's sign and axis say little.", "The remaining notes are on the crystal's structure and ground state.", "The crystal lies 11 meV per atom above another structure of this formula, a measured one (COD 4003013) in space group Pnma."]}, "run_times": {"this_property": ["r²SCAN single point with electric field gradients, 2 runs (4 atoms, spin-polarised): 39 s (12,348 k-points) and 1.8 min (30,720 k-points) on 16 vCPUs (Intel Xeon).", "r²SCAN single point (4 atoms, 6,336 k-points, spin-polarised): 39 s on 16 vCPUs (Intel Xeon).", "Together these used 49 vCPU-minutes."]}}